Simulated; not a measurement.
{"formula": "CoRhSi", "space_group": "Pnma", "property": "random alloy", "of": {"alloy": "(Co1-xRhx)2Si", "x": 0.5}, "method": {"name": "r²SCAN on a special quasirandom cell of 60 atoms, at 0 K and without the entropy of mixing", "program": "The DFT code, and icet 4.0 for the arrangement", "known_error": "We have no test on such alloys, and in our tests on eight alloys of two metals, the mixing energy missed the measured or fitted one by 17 meV per atom on average, and by 48 in Cu–Au."}, "notes": ["In our tests on metals, r²SCAN made strong magnets' moments 14% too large on average, and gave moments to many that have no magnetic order, which can also shift a mixing energy.", "Co is spread evenly over 2 kinds of site, though real atoms may prefer one.", "The formation energy is relative to ferromagnetic fcc Co (lower in r²SCAN than its usual form), fcc Rh and diamond Si.", "r²SCAN puts the magnetic metals Cr, Fe and Co too low in energy beside many of their compounds, so one that has been made can seem unstable, most of all where that element is among its competing phases. In our tests, the formation energies of CoSb, Co₂P, Zr₂Co, HfCo₂, FeGe, FeSi and Cr₃Si lay about 0.1 to 0.2 eV per atom above measured ones, but those of Pt's alloys with Cr or Fe (CrPt₃, FePt, FePt₃ and Fe₃Pt) lay about as far below."], "values": {"mixing_energy_meV_per_atom": 23.6, "interaction_parameter_eV_per_shared_site": 0.142, "formation_energy_eV_per_atom": -0.509, "net_spin_moment_μB_per_atom": 0.4, "mean_sizes_of_spin_moments_in_atomic_spheres_μB": {"Co": 1.23, "Rh": 0.1}, "density_g_per_cm3": 8.72, "volume_Å3_per_atom": 12.06, "volume_above_vegards_law_percent": 2.8}, "structure": {"cell": {"a": 5.239, "b": 3.849, "c": 7.178}, "sites": [[{"Co": 0.5, "Rh": 0.5}, "4c", 0.0273, 0.25, 0.2046], [{"Co": 0.5, "Rh": 0.5}, "4c", 0.1657, 0.25, 0.5687], ["Si", "4c", 0.2218, 0.25, 0.8953]], "relaxed_in": "r²SCAN", "starting_structure": "one between the relaxed Co2Si and Rh2Si, both begun in the structure of Co2Si, which is a measured one from the Crystallography Open Database"}, "ground_state": {"method": "r²SCAN", "program": "dft", "energy_above_hull_meV_per_atom": 75}, "notes_on_the_results": {"notes": ["Among measured and predicted phases the hull is of Rh3Si2 (P-3m1) and Co3Si (Fm-3m), and lies 51 meV per atom below the end members in this structure, from which the mixing energy is taken.", "The mixing energy takes the end members on the cell's own k-points, and would be 23.6 meV per atom with them on their usual meshes. In our tests on small cells of metals, the k-points left errors of up to 4 meV per atom in the mixing energy.", "The cell's spins were started in the ferromagnetic order that was found for Co2Si. No other start was tried, so a lower state may exist, and a real alloy's spins may be disordered. The mixing energy is taken from each end member's own lowest state, which for Rh2Si has no moments.", "The structure is the supercell's average, in Co2Si's symmetry, and the atoms lie up to 0.36 Å from its sites. A learned potential took the relaxation's first steps, and DFT finished it.", "Another structure of this formula, one built by analogy in space group Pnma, lies 12 meV per atom below the crystal. That structure has a formation energy of −0.520 eV per atom and 12.0 Å³ per atom, and is listed with 12 atoms in its primitive cell. On its own mesh of k-points, that structure's gap is zero in r²SCAN."]}, "run_times": {"this_property": ["r²SCAN single point, 13 runs: from 8 s (12 atoms, 72 k-points, spin-polarised) to 2.4 min (24 atoms, 350 k-points, spin-polarised) on 4 vCPUs, summing to 12 min.", "r²SCAN single point (12 atoms, 700 k-points, spin-polarised): 23 s on 16 vCPUs (Intel Xeon).", "r²SCAN relaxation, 3 runs (spin-polarised): from 15 s (12 atoms, 320 k-points, 7 steps) to 34 s (24 atoms, 150 k-points, 6 steps) on 16 vCPUs (AMD EPYC), summing to 79 s.", "r²SCAN relaxation, 2 runs (24 atoms, spin-polarised, 6 steps): 4 s (160 k-points) and 5 s (150 k-points) on one H100 GPU.", "r²SCAN single point, 7 runs (spin-polarised, light settings): from 1.9 min (12 atoms, 336 k-points) to 6.5 min (24 atoms, 192 k-points) on 4 vCPUs (Intel Xeon), summing to 26 min.", "r²SCAN single point, 2 runs (spin-polarised, light settings): 45 s (12 atoms, 336 k-points) and 3.1 min (24 atoms, 200 k-points) on one H100 GPU.", "r²SCAN single point with band energies (12 atoms, 700 k-points, bands at 310 k-points, spin-polarised): 1.9 min on 4 vCPUs (Intel Xeon 6975P-C).", "The learned potential PET-MAD, first guess at the structure, which DFT may not use (12 atoms): 14 s on 4 vCPUs (AMD EPYC).", "r²SCAN single point, 4 runs (12 atoms): from 13 s (280 k-points, light settings) to 31 s (540 k-points) on 4 vCPUs (Intel Xeon), summing to 74 s.", "r²SCAN single point, 11 runs: from 4 s (12 atoms, 280 k-points, spin-polarised, light settings) to 27 min (60 atoms, 150 k-points, spin-polarised) on 16 vCPUs, summing to 29 min.", "r²SCAN relaxation, 4 runs: from 18 s (12 atoms, 240 k-points, 7 steps) to 10 min (60 atoms, 60 k-points, spin-polarised, 5 steps) on 16 vCPUs (Intel Xeon), summing to 12 min.", "r²SCAN single point with band energies (12 atoms, 280 k-points, bands at 250 k-points): 9 s on 16 vCPUs (Intel Xeon).", "The learned potential PET-OMat, relaxations of the shaken end members, with the choice of their supercell (60 atoms): 21 s on 4 vCPUs (AMD EPYC).", "icet and the learned potential PET-OMat, search for a special quasirandom structure, and its relaxation to start DFT from (60 atoms): 32 s on 4 vCPUs (AMD EPYC).", "r²SCAN relaxation, unconverged (60 atoms, 60 k-points, spin-polarised, 6 steps): 27 min on 16 vCPUs (Intel Xeon).", "Together these used 21 vCPU-hours and 4.0 min of an H100.", "Its runs, timed or not, include those on its pure end members."]}}